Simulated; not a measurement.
{"formula": "V4Mo", "space_group": "R-3m", "property": "magnetic moments under pressure", "method": {"name": "r²SCAN, from cells of slightly less and more volume with the shape and atoms relaxed, at 0 K", "program": "dft", "known_error": "In our tests of r²SCAN on three strongly magnetic metals, the net moment's fall with pressure was within 12% of the measured one in two of them, but three times too small in YFe₂, and in 29 crystals whose d ln m/d ln V was 1 or more, another meta-GGA found no magnetic order in half, and typically differed by a factor of two in the rest."}, "caution": "Some of these results are doubtful; see the notes after them.", "structure": {"cell": {"a": 4.247, "c": 13.147}, "sites": [["V", "6c", 0, 0, 0.1954], ["V", "6c", 0, 0, 0.4004], ["Mo", "3a", 0, 0, 0]], "relaxed_in": "r²SCAN", "starting_structure": "a guess, made by putting other elements into another crystal's structure, and relaxing or resizing it with learned potentials"}, "values": {"log_moment_slope_with_log_volume": null, "hydrostatic_bulk_modulus_GPa": 187}, "ground_state": {"method": "r²SCAN", "program": "dft", "energy_above_hull_meV_per_atom": 6, "magnetic_order": "antiferromagnetic", "kind_of_order_is_decided_in_this_method": false}, "notes_on_the_results": {"notes": ["With 2% less and more volume (steps of 0.02 in ln V), and the shape and atoms relaxed, in the same magnetic order, the pressure changes by +4.04 and −3.43 GPa, which is a bulk modulus of 187 GPa. Each 1% of volume changes a by 0.27% and c by 0.46%.", "The integral of the spin density's size, which is 0.16 μB per atom, changes by −49.63% when squeezed and by +100.02% when stretched. Those make no single slope, as where the spin state changes. The squeezed side alone gives a d ln m/d ln V of 24.82 and the stretched side 50.01, and neither counts as a result.", "The remaining notes are on the crystal's structure and ground state.", "The magnetic order is undecided, since the lowest states are too close to rank with confidence. DFT often gives a metal weak moments that the real one lacks, so this one's may not be real."]}, "run_times": {"this_property": ["r²SCAN relaxation in a fixed cell, 6 runs (10 atoms, 722 k-points, spin-polarised, 3 steps): 36 to 49 s each on 16 vCPUs (AMD EPYC), summing to 4.5 min."]}}